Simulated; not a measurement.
{"formula": "DyRu3B2", "space_group": "P6/mmm", "property": "Mössbauer parameters", "of": {"nucleus": "99Ru"}, "method": {"name": "r²SCAN", "program": "our DFT code", "known_error": "In our tests its isomer shifts missed 11 measured ones by 0.06 mm/s on average, of a range of 1.9."}, "notes": ["The parameters are for atoms at rest. Velocities are for the γ ray of 89.4 keV. The coupling is eQVzz, for the excited level's tabulated quadrupole moment Q of +231 mb (Stone, IAEA, INDC(NDS)-0833, 2021).", "The isomer shift is against Ru metal, from the density at the nucleus by a straight line that is fitted to the measured shifts of 11 sites. Four of those are complex ions, which we calculated in salts of our own choice. We haven't compared this nucleus's calculated couplings with measured ones. Any hyperfine field from the 4f moments of Dy is left out.", "The remaining notes are on the crystal's structure and ground state.", "Dy is calculated as trivalent, with its 4f electrons held in the core, so their moment and levels are left out. Its PAW file is pslibrary's, regenerated with an added f projector that was set by agreement with VASP."], "structure": {"cell": {"a": 5.469, "c": 3.016}, "sites": [["Dy", "1a", 0, 0, 0], ["Ru", "3g", 0.5, 0, 0.5], ["B", "2c", "1/3", "2/3", 0]], "relaxed_in": "r²SCAN", "starting_structure": "a measured one from the Crystallography Open Database"}, "values": {"sites": {"Ru": {"isomer_shift_mm_per_s": -0.16, "quadrupole_coupling_mm_per_s": -0.52, "Vzz_1e21_V_per_m2": -6.75, "asymmetry": 0.78, "Vzz_axis": "at right angles to c"}}}, "ground_state": {"method": "r²SCAN", "program": "our DFT code", "energy_above_hull_meV_per_atom": 0, "magnetic_order_without_4f_moments": "none"}, "notes_on_the_results": {"notes": ["By Löwdin's projections, Ru's d orbitals hold 7.24 electrons, and dxy + dx²−y² − (dxz + dyz)/2 − dz² is +0.27, with z along the axis of Vzz. These counts move charge from anions to cations, so they compare only between sites with like neighbours, and to about 0.03 electron. A positive imbalance makes Vzz more positive, but uneven p orbitals, which aren't counted, often outweigh it."]}, "run_times": {"this_property": ["Our DFT code, r²SCAN single point with electric field gradients, 2 runs (6 atoms): 15 s (3,024 k-points) and 27 s (6,075 k-points) on 4 vCPUs (AMD EPYC).", "Our DFT code, r²SCAN single point (6 atoms, 1,296 k-points): 11 s on 4 vCPUs (AMD EPYC).", "Together these used 3.5 vCPU-minutes."]}}